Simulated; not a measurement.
{"formula": "YMgNi2", "space_group": "Amm2", "property": "plasma frequency and Fermi velocity", "method": {"name": "r²SCAN", "program": "The DFT code and BoltzTraP2 26.3.1", "known_error": "In our tests on 28 metals, its plasma frequencies missed the measured ones by 13% in the median and were mostly too high, most of all in the magnets Fe and FeSn, at 1.7 and 2.6 times the measured."}, "notes": ["BoltzTraP2 interpolated the bands from 475 irreducible k-points. The sums over the Fermi surface are at 300 K, without spin–orbit coupling. The plasma frequency is Drude's, unscreened. All electrons are taken to have one mean free path λ, which isn't calculated. Correlations that make electrons heavier are left out."], "values": {"plasma_frequency_eV": 3.51, "rms_fermi_velocity_1e5_m_per_s": 3.82, "resistivity_times_mean_free_path_1e-16_ohm_m2": 16.6, "lowest_plasma_frequency_eV": 2.51, "highest_plasma_frequency_eV": 3.99, "resistivity_times_mean_free_path_along_best_axis_1e-16_ohm_m2": 12.0, "resistivity_times_mean_free_path_along_worst_axis_1e-16_ohm_m2": 31.0}, "structure": {"cell": {"a": 3.828, "b": 3.806, "c": 9.768}, "sites": [["Y", "2a", 0, 0, 0], ["Mg", "2b", 0.5, 0, 0.2898], ["Ni", "2a", 0, 0, 0.7177], ["Ni", "2b", 0.5, 0, 0.5849]], "relaxed_in": "r²SCAN", "starting_structure": "a calculated one from the Alexandria database"}, "ground_state": {"method": "r²SCAN", "program": "dft", "energy_above_hull_meV_per_atom": 76, "magnetic_order": "none"}, "notes_on_the_results": {"notes": ["The plasma frequency is 3.99 eV along a, 3.83 along b and 2.51 along c, with a root mean square of 3.51. On their own k-mesh, these sums have 0.57 states per eV and atom at the Fermi level.", "The resistivity times λ is 12.0 × 10⁻¹⁶ Ω m² along a, 15.5 along b and 31.0 along c, with a harmonic mean of 16.6."]}, "run_times": {"this_property": ["r²SCAN single point with band energies, 3 runs (4 atoms, 560 k-points): from 13 s (bands at 170 k-points) to 18 s (bands at 320 k-points) on 4 vCPUs (AMD EPYC), summing to 47 s.", "BoltzTraP2, band interpolation and Boltzmann transport, 2 runs (4 atoms, 3 bands): 5 s (170 irreducible k-points) and 6 s (475 irreducible k-points) on 4 vCPUs (Intel Xeon).", "Together these used 3.9 vCPU-minutes."]}}